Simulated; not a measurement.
{"formula": "Ti5Pd3", "space_group": "P4/mmm", "property": "Bader charges", "method": {"name": "r²SCAN, with Bader's analysis of the density", "program": "our DFT code", "known_error": "In our tests on over 100 crystals, our DFT code's and VASP's mean charges of an element differed by 0.01 e in the median, and by about 0.3 e at most, in perchlorates, where our DFT code's match a calculation with all the electrons."}, "notes": ["Sites are numbered by element in the order of the structure's list, and are given only where an element's atoms differ by 0.05 e or more.", "A Bader charge is not an oxidation state: in a salt it's usually smaller, and in an alloy it also counts how the atoms share the space.", "Our own script averages the atoms' charges, and gives any maximum of the density on a bond between two like atoms of a non-metal or metalloid to those atoms.", "Electrons between the atoms, as in an electride, count as an atom's unless the density has a maximum there.", "The remaining notes are on the crystal's structure and ground state.", "r²SCAN can give a metal moments that are too large, or that the real one lacks, and can choose the wrong order."], "caution": "Some of these results are doubtful; see the notes after them.", "structure": {"cell": {"a": 2.931, "c": 14.787}, "sites": [["Ti", "1a", 0, 0, 0], ["Ti", "2g", 0, 0, 0.2479], ["Ti", "2h", 0.5, 0.5, 0.3748], ["Pd", "1b", 0, 0, 0.5], ["Pd", "2h", 0.5, 0.5, 0.1281]], "relaxed_in": "r²SCAN", "starting_structure": "a calculated one from the Alexandria database"}, "values": {"mean_charges_e": {"Ti": null, "Pd": -1.3}, "charges_of_unlike_sites_e": {"Pd1": -1.27, "Pd2": -1.32}, "mean_basin_volumes_Å3": {"Ti": 12.4, "Pd": 20.8}, "electrons_outside_the_atoms_per_formula_unit": null}, "ground_state": {"method": "r²SCAN", "program": "our DFT code", "energy_above_hull_meV_per_atom": 16, "magnetic_order": "antiferromagnetic", "kind_of_order_is_decided_in_this_method": false}, "notes_on_the_results": {"notes": ["The density has maxima away from the nuclei, whose 0.52 electrons per formula unit belong to no atom.", "Some are so faint that a small change of the density could remove them. Ti has +0.89 e with them and about +0.78 without, so its charge is not settled.", "The remaining notes are on the crystal's structure and ground state.", "The magnetic order is undecided, since the lowest states are too close to rank with confidence.", "In its magnetic order, a distortion shifts atoms by up to 0.05 Å, which is averaged out in the structure that is given."]}, "run_times": {"this_property": ["Our DFT code, r²SCAN single point with Bader charges (32 atoms, 288 k-points, spin-polarised): 4.0 min on 16 vCPUs (AMD EPYC)."]}}